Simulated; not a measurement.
{"formula": "Y7C3OI6", "space_group": "Pmma", "property": "orbital make-up of the electronic states", "method": {"name": "r²SCAN+rVV10, with Löwdin's projections of the states", "program": "our DFT code", "known_error": "In our tests on 61 crystals, our DFT code and VASP agreed within 0.05 eV on a centre and 1 point on a share nine times in ten, but another choice of orbitals often changes a share by 10 to 60% of itself, and typically moves a centre by 0.1 eV, or by 0.3 for an early metal's d and 0.7 for a metal's p."}, "notes": ["Our DFT code projects the states on free atoms' orbitals, made orthogonal by Löwdin's method, and our own script averages over energy, so counts and shares are approximate.", "A shell's centre is the mean energy of the middle 80% of its filled states, over all its element's atoms, and its marks are the means around their 10% and 90% points. Its count includes its share of the bonds, so a formally empty shell has one too.", "What a shell has below the lowest energy that is counted, as in the 2s bands of N, O and F, is left out, so its count can be short.", "Energies are from the Fermi level, and states are counted down to −12 eV. A shell may have gaps between its marks, so its centre is a mean and needn't be a level. Weight in a distant band can pull a mark far out, and the centre too.", "Densities of states are of both spins, and are converged to about 5%, except beside narrow peaks and in dips. Those at the Fermi level are averaged over about 0.1 eV, so beside a steep edge they take in its tail.", "The rest of the states lies in shells that aren't named, such as most elements' outer s, or in no orbital, as between the atoms. Most metals' empty p shells aren't projected on, so their neighbours' counts and shares take in part of that weight.", "The d shell of Y is wide enough to take in part of the neighbours' states, so its weight in the filled states and at the Fermi level can be too high.", "These states are calculated without spin–orbit coupling, which would split I 5p."], "values": {"filled_shells": {"Y 4d": {"electrons_per_atom": 1.7, "centre_eV": -3.31, "lower_mark_eV": -7.9, "upper_mark_eV": -1.2}, "C 2p": {"electrons_per_atom": 3.4, "centre_eV": -2.12, "lower_mark_eV": -3.0, "upper_mark_eV": -1.7}, "O 2p": {"electrons_per_atom": 4.8, "centre_eV": -5.97, "lower_mark_eV": -6.5, "upper_mark_eV": -4.4}, "I 5p": {"electrons_per_atom": 5.3, "centre_eV": -4.15, "lower_mark_eV": -5.3, "upper_mark_eV": -2.8}}, "states_at_the_fermi_level_per_eV_per_atom": 0.24, "mean_states_per_eV_per_atom_in_ranges_from_the_fermi_level": {"−1.5 to 0 eV": 0.039, "−0.3 to 0 eV": 0.18, "0 to 0.3 eV": 0.27, "0 to 1.5 eV": 0.28}, "shares_at_the_fermi_level_percent": {"Y 4d": 90, "I 5p": 4, "C 2p": 3, "O 2p": 1, "the rest": 3}, "states_at_the_fermi_level_per_eV_per_atom_of_its_element": {"Y 4d": 0.52, "C 2p": 0.035, "O 2p": 0.045, "I 5p": 0.025}}, "structure": {"cell": {"a": 22.486, "b": 3.841, "c": 10.833}, "sites": [["Y", "2e", 0.25, 0, 0.0127], ["Y", "4i", 0.0307, 0, 0.1442], ["Y", "4j", 0.1054, 0.5, 0.9318], ["Y", "4j", 0.166, 0.5, 0.2107], ["C", "2b", 0, 0.5, 0], ["C", "4i", 0.1373, 0, 0.0776], ["O", "2f", 0.25, 0.5, 0.1137], ["I", "2e", 0.25, 0, 0.3888], ["I", "2f", 0.25, 0.5, 0.7913], ["I", "4i", 0.0921, 0, 0.7103], ["I", "4j", 0.0593, 0.5, 0.3738]], "relaxed_in": "r²SCAN+rVV10", "starting_structure": "a calculated one from the Materials Project"}, "ground_state": {"method": "r²SCAN+rVV10", "program": "our DFT code", "energy_above_hull_meV_per_atom": 0, "magnetic_order": "none"}, "notes_on_the_results": {"notes": ["Within 1.5 eV of the Fermi level the density of states, per eV and atom and averaged over about 0.1 eV, is highest (0.51) at +1.25 eV. Unaveraged, it is under 0.002, as in a gap or a very light band, from about −1.53 to −0.38 eV.", "The remaining notes are on the crystal's structure and ground state.", "The ground state's Fermi level lies about 0.4 eV above a gap of about 1.1 eV, with 2 electrons between them for every 34 atoms."]}, "run_times": {"this_property": ["Our DFT code, r²SCAN+rVV10 single point with density of states (34 atoms, 108 k-points, 306-point k-mesh for the density of states): 6.8 min on 16 vCPUs (Intel Xeon)."]}}